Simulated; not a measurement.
{"formula": "YAg(SeO4)2", "space_group": "R-3", "property": "electric field gradients and quadrupole couplings", "method": {"name": "r²SCAN", "program": "dft", "known_error": "In our tests on 74 crystals, 83 quadrupole couplings of various elements lay typically 10% from the measured ones, and within 25% four times in five, though small ones can be far off."}, "notes": ["The gradients are for atoms at rest. Vzz is the tensor's principal value of largest size. A coupling is the size of eQVzz/h, for the isotope's tabulated quadrupole moment Q (Stone, IAEA, INDC(NDS)-0833, 2021). A site's number counts its element's sites in the structure's order.", "The remaining notes are on the crystal's structure and ground state.", "r²SCAN puts Cu's and Ag's filled d levels too high, so such a compound's gap is typically 0.8 to 1.5 eV too narrow, and can close."], "structure": {"cell": {"a": 5.141, "c": 21.967}, "sites": [["Ag", "3a", 0, 0, 0], ["Y", "3b", 0, 0, 0.5], ["Se", "6c", 0, 0, 0.2552], ["O", "6c", 0, 0, 0.3287], ["O", "18f", -0.0066, 0.2972, 0.228]], "relaxed_in": "r²SCAN", "starting_structure": "a calculated one from the Alexandria database"}, "values": {"sites": {"Ag": {"Vzz_1e21_V_per_m2": 0.089, "asymmetry": 0.0}, "Y": {"Vzz_1e21_V_per_m2": -2.88, "asymmetry": 0.0}, "Se": {"Vzz_1e21_V_per_m2": -6.54, "asymmetry": 0.0}, "O1": {"Vzz_1e21_V_per_m2": 17.7, "asymmetry": 0.0, "Vzz_axis": "along c (towards a neighbouring Se)", "isotope": "17O", "quadrupole_coupling_size_MHz": 11.0, "highest_NQR_line_MHz": 3.29}, "O2": {"Vzz_1e21_V_per_m2": 16.5, "asymmetry": 0.14, "Vzz_axis": "towards a neighbouring Se", "isotope": "17O", "quadrupole_coupling_size_MHz": 10.2, "highest_NQR_line_MHz": 3.06}}}, "ground_state": {"method": "r²SCAN", "program": "dft", "energy_above_hull_meV_per_atom": 50, "magnetic_order": "none"}, "notes_on_the_results": {"notes": ["By Löwdin's projections, O1's p orbital along the axis of Vzz holds 1.35 electrons, and the two across it 1.79 each on average; O2's p orbital along the axis of Vzz holds 1.39 electrons, and the two across it 1.80 each on average. These counts move charge from anions to cations, so they compare only between sites with like neighbours, and to about 0.03 electron. In our tests such counts followed large changes of a gradient, but not always those of about 10%."]}, "run_times": {"this_property": ["r²SCAN single point with electric field gradients (12 atoms, 256 k-points): 10 s on 4 vCPUs (AMD EPYC).", "r²SCAN single point (12 atoms, 256 k-points): 13 s on 4 vCPUs (AMD EPYC).", "Together these used 92 vCPU-seconds."]}}